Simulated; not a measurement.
{"formula": "SrAu6Si", "space_group": "R-3m", "property": "orbital make-up of the electronic states", "method": {"name": "r²SCAN, with Löwdin's projections of the states", "program": "our DFT code", "known_error": "In our tests on 61 crystals, our DFT code and VASP agreed within 0.05 eV on a centre and 1 point on a share nine times in ten, but another choice of orbitals often changes a share by 10 to 60% of itself, and typically moves a centre by 0.1 eV, or by 0.3 for an early metal's d and 0.7 for a metal's p."}, "notes": ["Our DFT code projects the states on free atoms' orbitals, made orthogonal by Löwdin's method, and our own script averages over energy, so counts and shares are approximate.", "A shell's centre is the mean energy of the middle 80% of its filled states, over all its element's atoms, and its marks are the means around their 10% and 90% points. Its count includes its share of the bonds, so a formally empty shell has one too.", "Energies are from the Fermi level, and states are counted down to −12 eV, or −17 for Si 3p. A shell may have gaps between its marks, so its centre is a mean and needn't be a level. Weight in a distant band can pull a mark far out, and the centre too.", "Densities of states are of both spins, and are converged to about 5%, except beside narrow peaks and in dips. Those at the Fermi level are averaged over about 0.1 eV, so beside a steep edge they take in its tail.", "The empty d shell of Sr is projected on for the shares, and not for the counts.", "The d shell of Sr is wide enough to take in part of the neighbours' states, so its weight at the Fermi level can be too high.", "These states are calculated without spin–orbit coupling, which would split Au 5d."], "caution": "Some of these results are doubtful; see the notes after them.", "structure": {"cell": {"a": 6.728, "c": 13.198}, "sites": [["Sr", "3a", 0, 0, 0], ["Au", "18h", 0.1356, 0.8644, 0.2317], ["Si", "3b", 0, 0, 0.5]], "relaxed_in": "r²SCAN", "starting_structure": "a calculated one from the Alexandria database"}, "values": {"filled_shells": {"Au 5d": {"electrons_per_atom": 9.7, "centre_eV": -4.47, "lower_mark_eV": -6.1, "upper_mark_eV": -2.7}, "Si 3p": {"electrons_per_atom": 3.1, "centre_eV": -4.3, "lower_mark_eV": -7.3, "upper_mark_eV": -0.5}}, "states_at_the_fermi_level_per_eV_per_atom": 0.38, "mean_states_per_eV_per_atom_in_ranges_from_the_fermi_level": {"−1.5 to 0 eV": 0.31, "−0.3 to 0 eV": 0.38, "0 to 0.3 eV": 0.3, "0 to 1.5 eV": 0.3}, "shares_at_the_fermi_level_percent": {"Si 3p": 22, "Au 5d": 18, "Sr 4d": 10, "the rest": 50}, "states_at_the_fermi_level_per_eV_per_atom_of_its_element": {"Sr 4d": 0.31, "Au 5d": 0.091, "Si 3p": 0.66}}, "ground_state": {"method": "r²SCAN", "program": "our DFT code", "energy_above_hull_meV_per_atom": 57, "magnetic_order": "none"}, "notes_on_the_results": {"notes": ["Within 1.5 eV of the Fermi level the density of states, per eV and atom and averaged over about 0.1 eV, is highest (0.42) at +1.35 eV. Within 1.5 eV of the Fermi level it is lowest (0.18) at +0.35 eV.", "The rest of the states lies in shells that aren't named, such as most elements' outer s, or in no orbital, as between the atoms. At the Fermi level it is so large that the named shells are a poor description. Most metals' empty p shells aren't projected on, so their neighbours' counts and shares take in part of that weight."]}, "run_times": {"this_property": ["Our DFT code, r²SCAN single point with density of states, 2 runs (8 atoms, 7×7×7 k-mesh, 13×13×13 k-mesh for the density of states): 14 to 16 s each on 16 vCPUs (AMD EPYC).", "Of these, the runs added for the analysis of the shells (methods run: r²SCAN) used 3.7 vCPU-minutes.", "Of these, the runs added for the analysis of the Fermi level (methods run: r²SCAN) used 4.3 vCPU-minutes.", "A calculation may also rest on runs that weren't added for it."]}}